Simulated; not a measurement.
{"material": "amorphous SiO₂/largely crystalline HfO₂ with an oxide layer of 75% B and 25% Ti", "family": "dipole layers between amorphous silica and largely crystalline hafnia", "design": {"dopant": "B", "codopant": "Ti", "share": 25}, "added_cations_1e14_per_cm2": {"B": 5.44, "Ti": 1.81}, "method": "Learned potentials made this structure. NEP89 quenched the two films, and PET-MAD relaxed them, and then, with every mass set to 25 u, melted the middle of the stack at 5000 K, held it at 3200 K for 4.5 ps, cooled it to 1400 K in 9 ps and then to 100 K, and relaxed it. r²SCAN at 500 eV (PAW, Γ point, dipole correction) then relaxed it for up to 12 steps, towards 0.12 eV/Å. Atoms tagged 0 stayed where the potentials put them, and those tagged 2 moved as one body. The undoped stacks' and crystalline oxides' values were calculated beforehand in the DFT code, with the same PAW files. A threshold shift is the vacuum step of a blank, which is the same stack with a layer of HfO₂, less this stack's.", "check_against_measurements": "This method missed its check: for six elements, differences between mean shifts were 0.32 V off, where 0.25 was allowed and predicting no change gives 0.44. That supports a large change's direction, and not its size. The other quantities are unchecked. No measured shift was compared for B. Measured with Ti alone, in other stacks: about +0.25 V for 1 nm of its oxide (Maeng et al., Applied Physics Letters 96, 082905, 2010).", "limits": "There is no silicon channel, gate metal or fixed charge, and the layer was put at the interface by hand. The potentials have no explicit long-range electrostatics. PET-MAD's energies favour large dipoles more than r²SCAN's do, so it probably exaggerates differences between layers. The slab's free faces can set its gap. The melt's height is fixed by an assumed volume for each oxide, which the added thickness mostly repeats.", "note": "This is one small glass. Its step scatters from glass to glass by 0.6 to 1.2 V, depending on the layer, so only the mean of many is a prediction. A state's shares are as the DFT code divides it among the atoms, and another division would give other shares.", "zero_of_the_shifts": "The blank only adds HfO₂ to HfO₂, which should shift nothing, yet its vacuum step lies 0.26 ± 0.05 V from that of the stack with no layer, for an unknown cause. So the zero of these shifts is unsure by about that much, and those from the blank were mostly more negative than the measured ones. This layer's mean shift is negative from the blank and positive from the stack with no layer, so the calculation doesn't show which way it moves a threshold.", "threshold_shift_of_all_cells_V": {"mean": -0.088, "standard_error": 0.072, "cells": 128, "mean_from_the_stack_with_no_layer": 0.177}, "r2SCAN": {"vacuum_step_hafnia_less_silica_eV": -1.509, "slab_gap_eV": 3.557, "highest_filled_state_shares": {"Si": 0.0, "O": 0.94, "Hf": 0.06, "B": 0.0, "Ti": 0.0}, "lowest_empty_state_shares": {"Si": 0.0, "O": 0.19, "Hf": 0.03, "B": 0.01, "Ti": 0.76}, "threshold_shift_V": -0.018, "largest_force_left_eV_per_angstrom": 0.111, "dopants": {"B": {"effective_coordination_number": 2.98, "oxygen_bond_angstrom": 1.372, "share_of_its_oxygens_on_Si": 0.19, "share_of_its_oxygens_on_Hf": 0.56}, "Ti": {"effective_coordination_number": 4.21, "oxygen_bond_angstrom": 1.864, "share_of_its_oxygens_on_Si": 0.11, "share_of_its_oxygens_on_Hf": 0.67}}, "Si_O_Si_bridges": 46, "oxygens_on_one_Si": 4, "O_O_bonds": 0}, "structure_from_the_learned_potentials": {"cell_angstrom": [10.5, 10.5, 29.0], "elements": "Si Si O O Si O Si O Si Si O O O O O O Si O O Si O O Si O O O O O Si O O O O Si O O Si Si O O Si O Si Si O O Si Si O O O O O O Si O O O O O O O Si O O Si O Si Si O O Si O O O Hf Hf O Hf Hf O Hf Hf O O O O O O Hf O O O O O O O O O Hf Hf O O O Hf Hf O O O Hf O O O O Hf O Hf O O Hf Hf O Hf Hf Hf Hf O O O O O Hf O Hf O O O O O Hf O O O Hf B Ti B O B O O O O O O O O B O Ti B O O B O", "tags": "101011110001111000100001101100000001100111100011101010011100011000010001112212221112122122111221222121121112122221211122121121211122221121211122111111111111111111111", "positions_angstrom": [[0.826, 3.762, 12.069], [3.743, 7.962, 6.275], [0.122, 10.026, 12.796], [6.683, 7.696, 8.17], [10.399, 6.541, 11.985], [9.92, 6.579, 10.413], [6.284, 9.621, 12.162], [2.681, 5.598, 9.306], [7.82, 4.75, 7.328], [2.595, 2.684, 7.605], [5.491, 1.182, 6.442], [10.38, 5.021, 12.51], [4.901, 5.436, 12.691], [5.324, 0.238, 12.88], [6.081, 9.849, 10.54], [7.615, 5.301, 8.847], [2.109, 6.927, 8.585], [10.08, 1.79, 8.441], [6.153, 6.628, 10.617], [6.416, 6.373, 9.055], [4.412, 10.348, 8.404], [3.906, 3.559, 7.924], [4.159, 0.345, 6.867], [7.867, 9.774, 12.538], [5.797, 8.128, 12.636], [9.396, 4.462, 7.165], [4.446, 2.778, 12.753], [4.275, 1.183, 10.679], [6.806, 7.455, 6.559], [1.114, 6.364, 7.453], [6.284, 1.548, 8.938], [2.072, 2.208, 9.041], [2.573, 7.153, 5.423], [4.028, 4.717, 9.045], [5.128, 5.672, 8.392], [0.317, 3.274, 10.596], [10.162, 7.994, 9.637], [6.64, 1.864, 7.373], [7.368, 5.939, 6.303], [0.651, 2.498, 13.035], [1.457, 10.478, 11.962], [2.388, 4.286, 12.119], [9.343, 9.165, 12.242], [9.496, 8.738, 6.631], [3.752, 9.564, 5.975], [1.523, 3.654, 6.931], [4.166, 1.23, 12.3], [0.631, 1.969, 9.684], [4.46, 4.139, 10.483], [0.493, 5.216, 5.235], [4.0, 4.668, 15.449], [6.892, 3.44, 7.096], [5.578, 7.582, 18.199], [9.544, 8.254, 8.192], [1.056, 6.641, 5.861], [9.562, 9.126, 10.616], [1.295, 7.996, 9.476], [0.871, 0.688, 10.634], [3.296, 7.754, 7.84], [2.926, 1.389, 6.714], [8.011, 1.134, 6.975], [3.659, 7.264, 11.335], [3.999, 4.164, 12.036], [10.473, 7.84, 5.678], [5.292, 7.533, 5.943], [9.605, 1.288, 6.947], [10.063, 10.273, 6.565], [5.282, 0.46, 9.638], [0.107, 3.94, 6.227], [7.954, 8.522, 6.088], [10.096, 2.412, 5.839], [5.136, 6.88, 11.85], [5.932, 2.175, 20.138], [0.683, 9.288, 20.156], [1.928, 4.074, 21.948], [8.648, 0.573, 23.33], [7.129, 9.0, 18.473], [4.647, 7.579, 21.754], [3.401, 0.575, 23.339], [6.062, 2.324, 22.229], [3.073, 6.098, 19.428], [3.95, 2.942, 16.588], [6.99, 2.519, 18.506], [9.899, 4.077, 21.743], [0.608, 2.317, 20.101], [9.898, 0.576, 21.747], [4.697, 2.328, 23.706], [5.847, 9.392, 20.048], [4.647, 0.579, 21.751], [0.815, 5.825, 22.229], [7.003, 5.531, 16.504], [7.867, 2.963, 16.523], [0.092, 0.114, 17.689], [9.896, 7.576, 21.744], [1.928, 7.577, 21.949], [4.903, 6.708, 15.257], [9.946, 2.328, 23.703], [7.506, 9.326, 23.753], [7.505, 5.821, 23.758], [6.689, 5.818, 18.46], [6.062, 9.325, 22.231], [7.222, 0.558, 17.83], [2.819, 3.986, 17.938], [2.255, 2.325, 23.765], [9.982, 7.754, 19.636], [9.863, 3.857, 19.575], [10.476, 4.497, 17.796], [2.256, 9.326, 23.764], [8.18, 7.187, 18.758], [3.4, 7.575, 23.341], [7.177, 0.575, 21.938], [4.647, 4.082, 21.754], [1.927, 0.575, 21.951], [7.611, 4.893, 14.226], [0.815, 2.325, 22.233], [10.335, 8.91, 15.989], [8.918, 4.808, 15.76], [5.592, 5.796, 20.164], [9.947, 9.321, 23.704], [8.651, 7.572, 23.33], [10.156, 0.535, 19.556], [7.504, 2.323, 23.752], [4.302, 0.783, 19.637], [4.264, 7.824, 19.694], [0.814, 9.324, 22.232], [1.638, 5.666, 17.97], [7.178, 4.075, 21.939], [3.353, 9.508, 19.37], [7.246, 9.262, 16.446], [2.73, 6.429, 16.457], [7.174, 7.573, 21.946], [3.4, 4.075, 23.34], [9.946, 5.822, 23.7], [8.65, 4.072, 23.328], [0.378, 5.832, 20.008], [3.297, 2.392, 20.023], [4.697, 5.826, 23.715], [9.791, 6.592, 15.897], [2.254, 5.826, 23.76], [4.062, 4.2, 19.679], [8.768, 2.046, 19.325], [5.443, 4.068, 18.174], [4.699, 9.328, 23.71], [6.06, 5.823, 22.237], [6.922, 2.349, 15.723], [5.975, 5.139, 14.998], [0.017, 10.226, 16.39], [8.754, 9.48, 19.557], [2.454, 7.832, 11.683], [0.419, 7.444, 17.802], [4.793, 1.522, 17.788], [2.361, 9.178, 11.612], [5.805, 3.084, 15.396], [2.634, 0.842, 12.726], [0.043, 0.659, 15.398], [6.979, 0.997, 15.472], [7.943, 4.359, 19.076], [7.17, 0.1, 16.492], [2.504, 2.169, 15.561], [0.83, 2.19, 14.842], [3.808, 6.031, 15.731], [9.452, 7.614, 12.766], [1.44, 7.041, 12.122], [10.328, 7.664, 16.522], [10.395, 3.626, 15.277]]}, "structure_after_r2SCAN": {"cell_angstrom": [10.5, 10.5, 29.0], "elements": "Si Si O O Si O Si O Si Si O O O O O O Si O O Si O O Si O O O O O Si O O O O Si O O Si Si O O Si O Si Si O O Si Si O O O O O O Si O O O O O O O Si O O Si O Si Si O O Si O O O Hf Hf O Hf Hf O Hf Hf O O O O O O Hf O O O O O O O O O Hf Hf O O O Hf Hf O O O Hf O O O O Hf O Hf O O Hf Hf O Hf Hf Hf Hf O O O O O Hf O Hf O O O O O Hf O O O Hf B Ti B O B O O O O O O O O B O Ti B O O B O", "tags": "101011110001111000100001101100000001100111100011101010011100011000010001112212221112122122111221222121121112122221211122121121211122221121211122111111111111111111111", "positions_angstrom": [[0.732, 3.818, 12.073], [3.743, 7.962, 6.275], [0.055, 10.153, 12.852], [6.683, 7.696, 8.17], [10.395, 6.623, 11.976], [9.881, 6.652, 10.419], [6.233, 9.659, 12.168], [2.675, 5.593, 9.298], [7.82, 4.75, 7.328], [2.595, 2.684, 7.605], [5.491, 1.182, 6.442], [10.332, 5.109, 12.48], [4.661, 5.573, 12.694], [5.27, 0.28, 12.873], [6.057, 9.871, 10.545], [7.615, 5.301, 8.847], [2.109, 6.927, 8.585], [10.08, 1.79, 8.441], [6.108, 6.631, 10.617], [6.416, 6.373, 9.055], [4.412, 10.348, 8.404], [3.906, 3.559, 7.924], [4.159, 0.345, 6.867], [7.819, 9.797, 12.542], [5.724, 8.167, 12.626], [9.396, 4.462, 7.165], [4.438, 2.843, 12.743], [4.262, 1.224, 10.669], [6.806, 7.455, 6.559], [1.114, 6.364, 7.453], [6.284, 1.548, 8.938], [2.072, 2.208, 9.041], [2.573, 7.153, 5.423], [4.028, 4.717, 9.045], [5.128, 5.672, 8.392], [0.27, 3.295, 10.599], [10.164, 8.051, 9.642], [6.64, 1.864, 7.373], [7.368, 5.939, 6.303], [0.423, 2.682, 13.167], [1.404, 10.579, 12.017], [2.313, 4.243, 12.09], [9.322, 9.244, 12.259], [9.496, 8.738, 6.631], [3.752, 9.564, 5.975], [1.523, 3.654, 6.931], [4.132, 1.299, 12.289], [0.621, 2.001, 9.686], [4.45, 4.174, 10.498], [0.493, 5.216, 5.235], [3.185, 5.241, 15.571], [6.892, 3.44, 7.096], [4.7, 8.215, 18.353], [9.544, 8.254, 8.192], [1.056, 6.641, 5.861], [9.583, 9.189, 10.635], [1.299, 8.011, 9.472], [0.823, 0.743, 10.665], [3.296, 7.754, 7.84], [2.926, 1.389, 6.714], [8.011, 1.134, 6.975], [3.627, 7.433, 11.2], [3.925, 4.209, 12.03], [10.473, 7.84, 5.678], [5.292, 7.533, 5.943], [9.605, 1.288, 6.947], [10.063, 10.273, 6.565], [5.266, 0.48, 9.64], [0.107, 3.94, 6.227], [7.954, 8.522, 6.088], [10.096, 2.412, 5.839], [5.045, 6.953, 11.795], [5.053, 2.829, 20.305], [-0.211, 9.943, 20.314], [1.022, 4.729, 22.108], [7.742, 1.228, 23.49], [6.246, 9.637, 18.64], [3.74, 8.234, 21.914], [2.495, 1.23, 23.499], [5.156, 2.98, 22.389], [2.175, 6.762, 19.537], [3.126, 3.58, 16.774], [6.11, 3.142, 18.672], [8.992, 4.732, 21.904], [-0.287, 2.972, 20.256], [8.991, 1.231, 21.908], [3.791, 2.984, 23.866], [4.957, 10.044, 20.21], [3.741, 1.234, 21.912], [-0.092, 6.48, 22.39], [6.183, 6.13, 16.669], [7.074, 3.547, 16.696], [-0.838, 0.76, 17.812], [8.99, 8.232, 21.905], [1.021, 8.232, 22.11], [4.068, 7.264, 15.257], [9.039, 2.983, 23.864], [6.599, 9.981, 23.914], [6.598, 6.476, 23.919], [5.817, 6.456, 18.603], [5.156, 9.98, 22.392], [6.361, 1.183, 17.989], [1.954, 4.621, 18.091], [1.348, 2.981, 23.925], [9.102, 8.394, 19.794], [8.981, 4.513, 19.734], [9.6, 5.103, 17.906], [1.349, 9.981, 23.924], [7.298, 7.825, 18.935], [2.493, 8.231, 23.501], [6.27, 1.23, 22.098], [3.741, 4.738, 21.914], [1.021, 1.231, 22.111], [6.884, 5.444, 14.441], [-0.092, 2.98, 22.393], [9.409, 9.498, 16.16], [8.19, 5.328, 15.975], [4.694, 6.445, 20.314], [9.04, 9.977, 23.864], [7.745, 8.227, 23.491], [9.264, 1.182, 19.694], [6.598, 2.978, 23.913], [3.426, 1.422, 19.799], [3.383, 8.468, 19.842], [-0.093, 9.98, 22.393], [0.795, 6.3, 18.05], [6.271, 4.73, 22.099], [2.478, 10.15, 19.515], [6.362, 9.871, 16.612], [1.907, 7.013, 16.529], [6.268, 8.228, 22.106], [2.493, 4.73, 23.5], [9.04, 6.478, 23.861], [7.744, 4.728, 23.489], [-0.533, 6.456, 20.166], [2.424, 3.034, 20.166], [3.79, 6.481, 23.876], [9.036, 7.141, 16.079], [1.348, 6.481, 23.92], [3.182, 4.849, 19.838], [7.88, 2.692, 19.497], [4.557, 4.71, 18.324], [3.792, 9.983, 23.87], [5.154, 6.478, 22.397], [6.12, 2.956, 15.888], [5.223, 5.712, 15.139], [-0.886, 10.818, 16.525], [7.874, 10.122, 19.71], [2.415, 7.928, 11.643], [-0.422, 8.088, 17.979], [3.979, 2.164, 17.967], [2.281, 9.268, 11.673], [5.008, 3.702, 15.573], [2.58, 0.99, 12.713], [-0.793, 1.204, 15.495], [6.143, 1.608, 15.633], [7.063, 4.999, 19.235], [6.307, 0.71, 16.656], [1.655, 2.726, 15.85], [0.074, 2.696, 14.964], [2.982, 6.607, 15.785], [9.481, 7.701, 12.791], [1.454, 7.071, 12.084], [9.48, 8.259, 16.696], [9.58, 4.164, 15.234]]}, "run_times": ["melt and quench of 2 cells with the learned potential PET-MAD, 64 runs (165 atoms): 2,406 to 5,073 s each on 4 vCPUs (AMD EPYC, Intel Xeon).", "r²SCAN relaxation, 128 runs (165 atoms): 118 to 1,093 s each on 16 vCPUs (AMD EPYC, Intel Xeon).", "HSE06 single point, 4 runs (165 atoms): 463 to 652 s each on 16 vCPUs (AMD EPYC, Intel Xeon)."]}